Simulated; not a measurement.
{"formula": "Li4Sr2CaSb4", "space_group": "Immm", "property": "relaxed structure and formation energy", "method": {"name": "r²SCAN", "program": "dft", "known_error": "On compounds other than oxides and halides in our tests, it missed measured formation enthalpies by 0.06 eV per atom and volumes by 1.6% on average. Its competing phases and elements may have used any of our builds. Put on one zero, their energies agreed within 0.13 meV per atom in nine of ten, but about one magnetic run in fifty ended in another state."}, "notes": ["A learned potential took the relaxation's first steps, and DFT finished it. No distortion of lower symmetry was looked for, except any that an order of spins or orbitals brings, so the crystal may be unstable against one.", "The values with spin–orbit coupling rest on a further run, with no atom moved. All the others leave it out.", "The hull is built from a list of measured and predicted phases of these elements, in the same method. Most of those were relaxed by a learned potential and then loosely by DFT, which in a few left the potential's cell as it was.", "The states at the Fermi level are averaged over about 0.1 eV.", "A label such as Sb1 counts that element's sites, in the structure's order.", "The formation energy is relative to bcc Li, fcc Sr (ferromagnetic in r²SCAN, unlike the real metal; the moments lower that metal by about 8 meV per Sr atom), fcc Ca and rhombohedral Sb.", "Our list of phases has no other structure of this formula, so none was compared."], "values": {"formation_energy_eV_per_atom": -1.025, "energy_above_hull_meV_per_atom": 1, "cohesive_energy_eV_per_atom": 3.04, "band_gap_eV": 0.0, "states_at_fermi_level_per_eV_per_atom": 0.09, "unenhanced_sommerfeld_coefficient_mJ_per_K2_per_mol_of_atoms": 0.21, "density_g_per_cm3": 4.38, "volume_Å3_per_atom": 25.14, "magnetic_order": "none", "formation_energy_with_spin_orbit_eV_per_atom": -1.025, "band_gap_with_spin_orbit_eV": 0.0, "states_at_fermi_level_with_spin_orbit_per_eV_per_atom": 0.11, "dimensions_of_bonding": 3, "is_polar": false, "nearest_neighbours_Å": {"Li–Li": 2.83, "Li–Sb": 2.85, "Ca–Sb": 3.27, "Li–Sr": 3.36}, "neighbours": {"Li": "1 Li at 2.83 Å, 4 Sb (2 at 2.85, 1 at 2.86 and 1 at 2.88 Å) and 3 Sr at 3.36 Å", "Sr": "6 Li at 3.36 Å, 8 Sb (6 at 3.48 and 2 at 3.86 Å), 1 Sr at 4.12 Å and 2 Ca at 4.19 Å", "Ca": "6 Sb (4 at 3.27 and 2 at 3.29 Å), 8 Li at 3.92 Å and 4 Sr at 4.19 Å", "Sb1": "2 Li at 2.86 Å, 1 Sb at 2.88 Å, 2 Ca at 3.27 Å and 4 Sr at 3.48 Å", "Sb2": "6 Li (4 at 2.85 and 2 at 2.88 Å), 1 Ca at 3.29 Å and 4 Sr (2 at 3.48 and 2 at 3.86 Å)"}, "lowest_mixture_of_other_formulas": [{"formula": "Li4Sr3Sb4", "space_group": "Immm", "share_of_atoms": 0.667, "formation_energy_eV_per_atom": -1.038, "structure_is_from": "the Materials Project"}, {"formula": "LiCaSb", "space_group": "Pnma", "share_of_atoms": 0.273, "formation_energy_eV_per_atom": -1.113, "structure_is_from": "the Materials Project"}, {"formula": "Li2Sb", "space_group": "P-62c", "share_of_atoms": 0.045, "formation_energy_eV_per_atom": -0.666, "structure_is_from": "the Materials Project"}, {"formula": "Sb", "share_of_atoms": 0.015}], "energy_above_that_mixture_meV_per_atom": 1}, "structure": {"cell": {"a": 4.82, "b": 7.306, "c": 15.704}, "sites": [["Li", "8l", 0, 0.1936, 0.1751], ["Sr", "4i", 0, 0, 0.3689], ["Ca", "2b", 0, 0.5, 0.5], ["Sb", "4g", 0, 0.3032, 0], ["Sb", "4j", 0.5, 0, 0.2095]], "relaxed_in": "r²SCAN", "before_relaxation": {"source": "a calculated one from the Open Quantum Materials Database", "space_group": "Immm", "cell": {"a": 4.811, "b": 7.223, "c": 15.647}, "sites": [["Li", "8l", 0, 0.1927, 0.174], ["Sr", "4i", 0, 0, 0.3694], ["Ca", "2b", 0, 0.5, 0.5], ["Sb", "4g", 0, 0.2967, 0], ["Sb", "4j", 0.5, 0, 0.21]]}}, "notes_on_the_results": {"notes": ["No moments survive from a start with parallel spins.", "It has no gap, as the valence and conduction bands overlap, by at least 0.34 eV.", "With spin–orbit coupling it has no gap, as the valence and conduction bands overlap by at least 0.29 eV. Without it there is none, as they overlap by at least 0.34 eV. The two overlaps come from different k-points, so a change in them needn't all be the coupling's."]}, "run_times": {"relaxation_and_ground_state": ["The learned potential PET-MAD, first guess at the structure, which DFT may not use (11 atoms): 12 s on 4 vCPUs (AMD EPYC).", "r²SCAN single point, 4 runs (11 atoms): from 12 s (135 k-points, light settings) to 23 s (135 k-points, spin-polarised, light settings) on 4 vCPUs (Intel Xeon), summing to 69 s.", "r²SCAN relaxation (11 atoms, 135 k-points, 5 steps): 11 s on 16 vCPUs (Intel Xeon).", "r²SCAN single point with band energies, 2 runs (11 atoms, 200 k-points): 13 s (bands at 175 k-points) and 24 s (bands at 480 k-points) on 16 vCPUs (Intel Xeon).", "r²SCAN single point with band energies (11 atoms, 200 k-points, bands at 11 k-points): 19 s on 4 vCPUs (Intel Xeon).", "r²SCAN single point with density of states (11 atoms, 72 k-points, 576-point k-mesh for the density of states): 14 s on 16 vCPUs (Intel Xeon).", "r²SCAN+SOC single point with density of states (11 atoms, 72 k-points, 576-point k-mesh for the density of states): 35 s on 16 vCPUs (Intel Xeon).", "r²SCAN+SOC single point with band energies (11 atoms, 72 k-points, bands at 11 k-points): 14 s on 16 vCPUs (Intel Xeon).", "Together these used 36 vCPU-minutes."]}}